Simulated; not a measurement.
{"material": "amorphous SiO₂/largely crystalline HfO₂ with an oxide layer of 75% Ba and 25% La", "family": "dipole layers between amorphous silica and largely crystalline hafnia", "design": {"dopant": "Ba", "codopant": "La", "share": 25}, "added_cations_1e14_per_cm2": {"Ba": 5.44, "La": 1.81}, "method": "Learned potentials made this structure. NEP89 quenched the two films, and PET-MAD relaxed them, and then, with every mass set to 25 u, melted the middle of the stack at 5000 K, held it at 3200 K for 4.5 ps, cooled it to 1400 K in 9 ps and then to 100 K, and relaxed it. r²SCAN at 500 eV (PAW, Γ point, dipole correction) then relaxed it for up to 12 steps, towards 0.12 eV/Å. Atoms tagged 0 stayed where the potentials put them, and those tagged 2 moved as one body. The undoped stacks' and crystalline oxides' values were calculated beforehand in the DFT code, with the same PAW files. A threshold shift is the vacuum step of a blank, which is the same stack with a layer of HfO₂, less this stack's.", "check_against_measurements": "This method missed its check: for six elements, differences between mean shifts were 0.32 V off, where 0.25 was allowed and predicting no change gives 0.44. That supports a large change's direction, and not its size. The other quantities are unchecked. No measured shift was compared for Ba.", "limits": "There is no silicon channel, gate metal or fixed charge, and the layer was put at the interface by hand. The potentials have no explicit long-range electrostatics. PET-MAD's energies favour large dipoles more than r²SCAN's do, so it probably exaggerates differences between layers. The slab's free faces can set its gap. The melt's height is fixed by an assumed volume for each oxide, which the added thickness mostly repeats.", "note": "This is one small glass. Its step scatters from glass to glass by 0.6 to 1.2 V, depending on the layer, so only the mean of many is a prediction. A state's shares are as the DFT code divides it among the atoms, and another division would give other shares.", "zero_of_the_shifts": "The blank only adds HfO₂ to HfO₂, which should shift nothing, yet its vacuum step lies 0.26 ± 0.05 V from that of the stack with no layer, for an unknown cause. So the zero of these shifts is unsure by about that much, and those from the blank were mostly more negative than the measured ones.", "threshold_shift_of_all_cells_V": {"mean": -1.266, "standard_error": 0.076, "cells": 128, "mean_from_the_stack_with_no_layer": -1.001}, "r2SCAN": {"vacuum_step_hafnia_less_silica_eV": -0.115, "slab_gap_eV": 3.9, "highest_filled_state_shares": {"O": 0.94, "Si": 0.01, "Hf": 0.02, "Ba": 0.02, "La": 0.01}, "lowest_empty_state_shares": {"O": 0.67, "Si": 0.18, "Hf": 0.01, "Ba": 0.13, "La": 0.01}, "threshold_shift_V": -0.633, "largest_force_left_eV_per_angstrom": 0.538, "dopants": {"Ba": {"effective_coordination_number": 4.87, "oxygen_bond_angstrom": 2.636, "share_of_its_oxygens_on_Si": 0.65, "share_of_its_oxygens_on_Hf": 0.35}, "La": {"effective_coordination_number": 4.04, "oxygen_bond_angstrom": 2.342, "share_of_its_oxygens_on_Si": 0.56, "share_of_its_oxygens_on_Hf": 0.44}}, "Si_O_Si_bridges": 40, "oxygens_on_one_Si": 15, "O_O_bonds": 0}, "structure_from_the_learned_potentials": {"cell_angstrom": [10.5, 10.5, 30.0], "elements": "O Si Si O Si Si O O O O O O O O Si Si O Si O O Si O Si O O O O O O O O O Si Si Si Si O Si O O O O O O O O O Si Si Si O O Si O Si Si Si O O Si O Si O O O O O O O O Si O O O O Hf O Hf Hf O O Hf O O Hf O O O O O O O O O Hf O O O O Hf Hf O Hf Hf Hf O O Hf O Hf O O Hf Hf Hf O Hf O Hf Hf O Hf O O O O O O O O O O O O Hf O O Hf O O Hf Hf O O Ba O Ba O O O O O La Ba O O La O Ba Ba Ba", "tags": "00111101010010011110101010000111100000111001111110000100010111100000100121211221211121122222111212121221122221222221121211111112212111122221121211111111111111111", "positions_angstrom": [[3.792, 8.636, 7.874], [7.759, 6.128, 6.141], [9.719, 1.016, 9.584], [8.055, 9.563, 11.863], [0.01, 8.747, 9.131], [1.587, 10.332, 11.086], [2.529, 9.743, 5.945], [4.0, 5.301, 10.121], [0.84, 8.974, 7.748], [9.733, 7.321, 9.301], [9.82, 1.981, 8.277], [0.315, 0.647, 6.257], [0.986, 8.922, 10.456], [5.934, 2.507, 5.851], [5.158, 8.145, 8.615], [7.54, 0.54, 11.582], [7.766, 4.027, 12.15], [3.15, 1.38, 9.257], [2.374, 9.936, 15.316], [5.305, 6.587, 8.233], [1.136, 10.092, 14.256], [7.894, 6.068, 7.752], [7.339, 6.609, 15.194], [7.062, 10.428, 5.805], [6.488, 3.223, 9.84], [6.581, 5.103, 5.693], [7.075, 1.338, 8.003], [5.059, 8.904, 5.568], [7.426, 7.683, 5.732], [5.008, 7.974, 10.233], [4.262, 6.635, 12.44], [6.267, 0.693, 10.53], [7.267, 4.385, 10.696], [0.003, 4.905, 6.28], [1.467, 10.311, 7.03], [2.9, 5.617, 6.074], [6.392, 8.9, 7.873], [5.436, 4.038, 6.158], [4.23, 3.436, 12.114], [8.796, 6.006, 14.687], [8.635, 1.493, 10.678], [0.161, 3.307, 6.127], [8.515, 2.015, 5.954], [2.99, 9.487, 18.591], [0.422, 1.051, 14.535], [0.56, 1.017, 10.561], [2.859, 2.879, 9.836], [10.038, 1.783, 15.77], [6.105, 1.704, 9.268], [7.073, 1.446, 6.384], [10.377, 5.223, 7.879], [4.625, 1.343, 8.582], [3.629, 8.592, 6.238], [8.664, 4.947, 9.954], [6.535, 8.962, 6.234], [9.963, 1.967, 6.657], [4.356, 5.309, 8.498], [1.756, 4.526, 11.705], [9.2, 5.596, 5.559], [3.105, 3.904, 11.132], [3.009, 0.268, 10.453], [4.945, 6.523, 11.056], [9.452, 9.978, 9.142], [1.372, 5.433, 5.606], [4.016, 4.548, 5.487], [2.956, 5.472, 7.7], [5.168, 4.098, 7.774], [2.117, 0.875, 8.103], [7.385, 1.23, 13.027], [3.246, 7.139, 5.666], [9.157, 5.873, 8.732], [4.129, 1.423, 17.454], [4.283, 7.432, 24.513], [2.189, 1.555, 19.622], [0.786, 10.246, 24.468], [6.05, 10.137, 20.431], [4.261, 8.992, 20.837], [0.785, 3.626, 22.978], [4.286, 8.878, 22.991], [2.732, 6.602, 18.64], [6.037, 5.041, 22.496], [2.516, 5.382, 20.297], [6.112, 8.98, 18.819], [9.126, 9.102, 18.679], [4.284, 3.626, 22.98], [7.469, 0.933, 19.963], [5.512, 0.018, 15.382], [6.037, 10.291, 22.506], [0.784, 4.992, 24.453], [7.783, 10.246, 24.468], [7.787, 4.993, 24.453], [2.535, 5.04, 22.497], [7.819, 3.797, 20.85], [9.486, 3.939, 18.689], [2.659, 10.303, 20.374], [7.782, 2.188, 24.509], [0.519, 2.395, 16.949], [7.782, 7.433, 24.512], [6.062, 3.446, 18.873], [6.034, 6.288, 24.083], [7.752, 7.567, 18.575], [4.283, 2.186, 24.511], [0.785, 8.88, 22.993], [0.786, 2.776, 18.939], [7.949, 2.702, 19.278], [2.536, 2.512, 22.696], [9.535, 7.765, 22.702], [7.785, 8.879, 22.992], [9.534, 10.292, 22.512], [5.954, 5.185, 20.298], [6.034, 7.765, 22.7], [2.534, 10.292, 22.509], [9.534, 6.287, 24.083], [9.533, 1.045, 24.092], [2.534, 6.288, 24.083], [0.789, 9.518, 20.704], [9.656, 5.446, 20.251], [0.785, 2.188, 24.508], [9.383, 10.186, 20.283], [6.034, 1.041, 24.09], [4.541, 0.997, 20.341], [4.335, 7.794, 18.965], [7.013, 7.78, 14.101], [1.483, 5.864, 15.674], [0.813, 6.451, 20.51], [9.823, 1.517, 19.554], [6.253, 5.43, 15.34], [9.534, 2.513, 22.698], [4.289, 10.244, 24.465], [7.646, 7.462, 16.584], [4.286, 4.992, 24.454], [4.267, 3.85, 20.799], [9.507, 6.441, 18.395], [7.776, 9.062, 20.948], [4.005, 10.095, 16.518], [9.536, 5.04, 22.496], [6.033, 2.513, 22.697], [7.784, 3.627, 22.979], [2.535, 7.766, 22.701], [4.277, 8.126, 16.886], [4.108, 2.502, 19.102], [2.535, 1.043, 24.091], [7.759, 6.312, 20.307], [0.785, 7.432, 24.512], [0.878, 8.159, 17.573], [4.323, 6.377, 20.608], [1.956, 6.804, 13.388], [1.716, 10.242, 12.68], [0.758, 3.898, 20.714], [6.406, 5.808, 10.842], [8.916, 0.757, 16.258], [0.179, 8.815, 14.272], [10.055, 5.016, 16.334], [6.01, 3.214, 13.873], [5.849, 6.344, 18.586], [2.591, 3.939, 18.683], [7.563, 9.951, 14.788], [9.454, 3.107, 15.023], [3.962, 5.518, 16.558], [10.096, 2.972, 12.542], [8.598, 7.23, 12.276]]}, "structure_after_r2SCAN": {"cell_angstrom": [10.5, 10.5, 30.0], "elements": "O Si Si O Si Si O O O O O O O O Si Si O Si O O Si O Si O O O O O O O O O Si Si Si Si O Si O O O O O O O O O Si Si Si O O Si O Si Si Si O O Si O Si O O O O O O O O Si O O O O Hf O Hf Hf O O Hf O O Hf O O O O O O O O O Hf O O O O Hf Hf O Hf Hf Hf O O Hf O Hf O O Hf Hf Hf O Hf O Hf Hf O Hf O O O O O O O O O O O O Hf O O Hf O O Hf Hf O O Ba O Ba O O O O O La Ba O O La O Ba Ba Ba", "tags": "00111101010010011110101010000111100000111001111110000100010111100000100121211221211121122222111212121221122221222221121211111112212111122221121211111111111111111", "positions_angstrom": [[3.792, 8.636, 7.874], [7.759, 6.128, 6.141], [9.64, 0.989, 9.524], [8.069, 9.468, 11.287], [-0.03, 8.765, 9.095], [1.498, 10.386, 11.026], [2.529, 9.743, 5.945], [4.015, 5.297, 10.116], [0.84, 8.974, 7.748], [9.739, 7.323, 9.258], [9.82, 1.981, 8.277], [0.315, 0.647, 6.257], [0.922, 8.948, 10.435], [5.934, 2.507, 5.851], [5.158, 8.145, 8.615], [7.536, 0.433, 11.467], [7.686, 3.853, 12.081], [3.154, 1.375, 9.257], [2.084, 9.86, 15.096], [5.305, 6.587, 8.233], [0.802, 10.013, 14.105], [7.894, 6.068, 7.752], [7.354, 6.55, 14.75], [7.062, 10.428, 5.805], [6.46, 3.26, 9.751], [6.581, 5.103, 5.693], [7.075, 1.338, 8.003], [5.059, 8.904, 5.568], [7.426, 7.683, 5.732], [4.997, 7.965, 10.229], [4.254, 6.61, 12.438], [6.181, 0.758, 10.562], [7.23, 4.363, 10.678], [0.003, 4.905, 6.28], [1.467, 10.311, 7.03], [2.9, 5.617, 6.074], [6.392, 8.9, 7.873], [5.436, 4.038, 6.158], [4.217, 3.441, 12.137], [8.785, 5.961, 14.156], [8.553, 1.495, 10.578], [0.161, 3.307, 6.127], [8.515, 2.015, 5.954], [3.189, 9.38, 17.946], [-0.197, 0.763, 14.511], [0.499, 1.039, 10.449], [2.886, 2.876, 9.821], [9.776, 1.958, 15.558], [6.095, 1.72, 9.266], [7.073, 1.446, 6.384], [10.377, 5.223, 7.879], [4.625, 1.343, 8.582], [3.629, 8.592, 6.238], [8.662, 4.961, 9.966], [6.535, 8.962, 6.234], [9.963, 1.967, 6.657], [4.356, 5.309, 8.498], [1.754, 4.56, 11.579], [9.2, 5.596, 5.559], [3.132, 3.907, 11.114], [2.959, 0.27, 10.458], [4.961, 6.52, 11.069], [9.421, 9.984, 8.985], [1.372, 5.433, 5.606], [4.016, 4.548, 5.487], [2.956, 5.472, 7.7], [5.168, 4.098, 7.774], [2.117, 0.875, 8.103], [7.544, 0.914, 12.992], [3.246, 7.139, 5.666], [9.157, 5.873, 8.732], [4.202, 1.34, 16.759], [4.448, 7.209, 23.806], [2.357, 1.43, 18.943], [0.95, 10.023, 23.761], [6.208, 10.044, 19.739], [4.444, 8.838, 20.144], [0.95, 3.403, 22.271], [4.45, 8.655, 22.284], [2.908, 6.489, 18.004], [6.202, 4.818, 21.789], [2.696, 5.239, 19.643], [6.23, 8.962, 18.077], [9.24, 9.126, 17.918], [4.449, 3.402, 22.273], [7.682, 0.814, 19.399], [5.519, -0.128, 14.901], [6.202, 10.068, 21.799], [0.949, 4.769, 23.746], [7.947, 10.022, 23.76], [7.952, 4.77, 23.746], [2.7, 4.817, 21.79], [7.972, 3.607, 20.107], [9.635, 3.851, 18.077], [2.838, 10.197, 19.711], [7.947, 1.965, 23.802], [0.592, 2.486, 16.344], [7.947, 7.21, 23.804], [6.209, 3.287, 18.153], [6.199, 6.065, 23.376], [7.89, 7.508, 18.182], [4.448, 1.963, 23.804], [0.95, 8.657, 22.286], [0.967, 2.689, 18.337], [8.128, 2.453, 18.412], [2.7, 2.288, 21.988], [9.7, 7.542, 21.994], [7.95, 8.656, 22.284], [9.698, 10.069, 21.804], [6.166, 4.961, 19.628], [6.199, 7.542, 21.993], [2.699, 10.069, 21.801], [9.699, 6.064, 23.376], [9.698, 0.821, 23.385], [2.699, 6.064, 23.376], [0.959, 9.374, 19.937], [9.755, 5.239, 19.663], [0.95, 1.965, 23.8], [9.546, 10.091, 19.594], [6.199, 0.818, 23.382], [4.705, 0.865, 19.624], [4.536, 7.63, 18.317], [6.991, 7.796, 13.75], [1.451, 5.939, 15.127], [0.962, 6.244, 19.851], [10.04, 1.385, 18.888], [6.328, 5.339, 14.94], [9.698, 2.29, 21.99], [4.454, 10.021, 23.758], [7.786, 7.393, 16.118], [4.45, 4.768, 23.746], [4.433, 3.669, 20.124], [9.592, 6.403, 17.904], [7.932, 8.826, 20.161], [3.95, 9.96, 15.982], [9.7, 4.817, 21.788], [6.198, 2.289, 21.989], [7.948, 3.404, 22.271], [2.7, 7.543, 21.994], [4.361, 7.993, 16.225], [4.268, 2.401, 18.41], [2.699, 0.82, 23.383], [7.897, 6.16, 19.802], [0.95, 7.209, 23.805], [1.033, 8.042, 17.163], [4.507, 6.196, 19.939], [1.817, 6.905, 12.913], [1.48, 10.402, 12.617], [0.929, 3.715, 20.09], [6.41, 5.8, 10.83], [8.497, 1.496, 16.489], [-0.083, 8.692, 13.935], [10.03, 5.131, 15.869], [6.126, 2.876, 13.908], [6.1, 6.274, 18.004], [2.761, 3.836, 18.017], [7.58, 9.732, 14.904], [9.269, 3.181, 14.644], [3.93, 5.46, 15.791], [10.072, 3.036, 12.299], [8.698, 7.306, 11.996]]}, "run_times": ["melt and quench of 2 cells with the learned potential PET-MAD, 64 runs (161 atoms): 2,527 to 5,559 s each on 4 vCPUs (AMD EPYC, Intel Xeon).", "r²SCAN relaxation, 128 runs (161 atoms): 138 to 1,475 s each on 16 vCPUs (AMD EPYC, Intel Xeon).", "HSE06 single point, 4 runs (161 atoms): 414 to 770 s each on 16 vCPUs (AMD EPYC, Intel Xeon)."]}